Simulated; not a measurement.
{"formula": "Mg3In2Sn6", "space_group": "P-1", "property": "electric field gradients and quadrupole couplings", "method": {"name": "r²SCAN", "program": "dft", "known_error": "In our tests on 74 crystals, 83 quadrupole couplings of various elements lay typically 10% from the measured ones, and within 25% four times in five, though small ones can be far off."}, "notes": ["The gradients are for atoms at rest. Vzz is the tensor's principal value of largest size. A coupling is the size of eQVzz/h, for the isotope's tabulated quadrupole moment Q (Stone, IAEA, INDC(NDS)-0833, 2021). A site's number counts its element's sites in the structure's order.", "Spin–orbit coupling is left out, which can move the gradients at and beside In and Sn. In our tests it moved some heavy elements' by next to nothing, and Bi's in Bi₂Se₃ by over half.", "The remaining notes are on the crystal's structure and ground state.", "r²SCAN puts grey tin, the reference for Sn, about 0.1 eV per atom too far below white tin, the metal (against the real difference in Mehl et al., arXiv:2010.07168). So a metal's formation energy can be about 0.1 eV too high for each Sn atom, as our fit to measured intermetallics also finds, with a wide scatter. That changes its energy above the hull only where elemental Sn is a competing phase."], "caution": "Some of these results are doubtful; see the notes after them.", "structure": {"cell": {"a": 5.666, "b": 5.734, "c": 8.952, "alpha": 99.82, "beta": 87.08, "gamma": 101.35}, "sites": [["Mg", "1a", 0, 0, 0], ["Mg", "2i", 0.1989, 0.097, 0.3751], ["In", "2i", 0.1556, 0.5583, 0.1605], ["Sn", "2i", 0.2628, 0.6476, 0.524], ["Sn", "2i", 0.2999, 0.191, 0.7215], ["Sn", "2i", 0.4309, 0.7667, 0.8685]], "relaxed_in": "r²SCAN", "starting_structure": "a calculated one from the Alexandria database"}, "values": {"sites": {"Mg1": {"Vzz_1e21_V_per_m2": -0.65, "asymmetry": 0.52, "isotope": "25Mg", "quadrupole_coupling_size_MHz": 3.11, "highest_NQR_line_MHz": 0.891}, "Mg2": {"Vzz_1e21_V_per_m2": 0.57, "asymmetry": 0.34, "isotope": "25Mg", "quadrupole_coupling_size_MHz": 2.74, "highest_NQR_line_MHz": 0.804}, "In": {"Vzz_1e21_V_per_m2": -4.19, "asymmetry": 0.79, "Vzz_axis": "at 23° to its shortest bond (to Mg)", "isotope": "115In", "quadrupole_coupling_size_MHz": 78.2, "highest_NQR_line_MHz": 12.3}, "Sn1": {"Vzz_1e21_V_per_m2": 4.49, "asymmetry": 0.86}, "Sn2": {"Vzz_1e21_V_per_m2": 8.39, "asymmetry": 0.42}, "Sn3": {"Vzz_1e21_V_per_m2": -8.79, "asymmetry": 0.27}}}, "ground_state": {"method": "r²SCAN", "program": "dft", "energy_above_hull_meV_per_atom": 153, "magnetic_order": "none"}, "notes_on_the_results": {"notes": ["By Löwdin's projections, In's p orbital along the axis of Vzz holds 0.78 electrons, and the two across it 0.59 each on average. These counts move charge from anions to cations, so they compare only between sites with like neighbours, and to about 0.03 electron. In our tests an imbalance of under 0.2 electron followed the gradient poorly.", "At Mg1, Mg2, Sn1, Sn2 and Sn3, a coarser mesh of k-points may change the gradient by up to a quarter, or by 0.04 × 10²¹ V/m² where it is small.", "Where the asymmetry is near 1, Vzz's sign and axis say little.", "The remaining notes are on the crystal's structure and ground state.", "The crystal's relaxation moved far from the starting structure."]}, "run_times": {"this_property": ["r²SCAN single point with electric field gradients, 2 runs (11 atoms): 19 s (336 k-points) and 38 s (726 k-points) on 16 vCPUs (AMD EPYC).", "r²SCAN single point (11 atoms, 336 k-points): 32 s on 16 vCPUs (AMD EPYC).", "Together these used 24 vCPU-minutes."]}}